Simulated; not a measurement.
{"formula": "Gd2CI", "space_group": "P6_3/mmc", "property": "electric field gradients and quadrupole couplings", "method": {"name": "r²SCAN", "program": "dft", "known_error": "In our tests on 74 crystals, none a known magnet or with a U, 83 quadrupole couplings lay typically 10% from the measured ones, but small ones can be far off, and in four salts with nearly degenerate d orbitals Fe's Mössbauer splittings were mostly 1.6 to 3 times too large."}, "notes": ["The gradients are for atoms at rest. Vzz is the tensor's principal value of largest size. A coupling is the size of eQVzz/h, for the isotope's tabulated quadrupole moment Q (Stone, IAEA, INDC(NDS)-0833, 2021).", "Spin–orbit coupling is left out, which can move the gradients at and beside Gd and I. In our tests it moved some heavy elements' by next to nothing, and Bi's in Bi₂Se₃ by over half.", "The gradient at Gd is less sure than the known error says: in our tests on three metals, Gd's was 0.4 to 1.6 times the measured one.", "The gradients are those of the magnetic state, whose order, uneven filling of the orbitals or slight distortion can give a site a gradient or an asymmetry that the structure's symmetry forbids. Where it makes a site's atoms differ, the largest is given. An NQR line leaves out the hyperfine field of that order, which would split it.", "The remaining notes are on the crystal's structure and ground state.", "r²SCAN can choose the wrong magnetic order in a metal."], "caution": "Some of these results are doubtful; see the notes after them.", "structure": {"cell": {"a": 3.822, "c": 14.917}, "sites": [["Gd", "4f", "1/3", "2/3", 0.5848], ["C", "2a", 0, 0, 0], ["I", "2c", "1/3", "2/3", 0.25]], "relaxed_in": "r²SCAN", "starting_structure": "a calculated one from the Materials Project"}, "values": {"sites": {"Gd": {"Vzz_1e21_V_per_m2": 11.2, "asymmetry": 0.0, "isotope": "155Gd", "quadrupole_coupling_size_MHz": 343, "highest_NQR_line_MHz": 171}, "C": {"Vzz_1e21_V_per_m2": 0.49, "asymmetry": 0.0}, "I": {"Vzz_1e21_V_per_m2": 20.5, "asymmetry": 0.0, "Vzz_axis": "along c", "isotope": "127I", "quadrupole_coupling_size_MHz": 341, "highest_NQR_line_MHz": 102}}}, "ground_state": {"method": "r²SCAN", "program": "dft", "energy_above_hull_meV_per_atom": 0, "magnetic_order": "ferromagnetic"}, "notes_on_the_results": {"notes": ["By Löwdin's projections, I's p orbital along the axis of Vzz holds 1.67 electrons, and the two across it 1.79 each on average. These counts move charge from anions to cations, so they compare only between sites with like neighbours, and to about 0.03 electron. In our tests an imbalance of under 0.2 electron followed the gradient poorly.", "At Gd and C, a coarser mesh of k-points may change the gradient by up to a quarter, or by 0.04 × 10²¹ V/m² where it is small."]}, "run_times": {"this_property": ["r²SCAN single point with electric field gradients, 2 runs (8 atoms, spin-polarised): 37 s (1,445 k-points) and 69 s (2,646 k-points) on 16 vCPUs (AMD EPYC).", "r²SCAN single point (8 atoms, 676 k-points, spin-polarised): 83 s on 4 vCPUs (AMD EPYC).", "Together these used 34 vCPU-minutes."]}}